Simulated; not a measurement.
{"formula": "RhS2Br12", "space_group": "R-3m", "property": "relaxed structure and formation energy", "method": {"name": "r²SCAN+rVV10", "program": "dft", "known_error": "On layered crystals in our tests, it missed measured formation enthalpies by 0.08 eV per atom and volumes by 1.9% on average. Its competing phases and elements may have used any of our builds. Put on one zero, their energies agreed within 0.13 meV per atom in nine of ten, but about one magnetic run in fifty ended in another state."}, "notes": ["The hull is built from a list of measured and predicted phases of these elements, in the same method. Most of those were relaxed by a learned potential and then loosely by DFT, which in a few left the potential's cell as it was.", "In our tests the cohesive energies of 22 transition metals missed by 0.4 eV per atom on average, and a compound carries its elements' errors in proportion.", "The states at the Fermi level are averaged over about 0.1 eV.", "A label such as Br1 counts that element's sites, in the structure's order.", "The formation energy is relative to fcc Rh, orthorhombic S₈ and solid Br₂.", "Our list of phases has no other structure of this formula, so none was compared."], "caution": "Some of these results are doubtful; see the notes after them.", "structure": {"cell": {"a": 11.194, "c": 14.29}, "sites": [["Rh", "3a", 0, 0, 0], ["S", "6c", 0, 0, 0.2723], ["Br", "18h", 0.1018, 0.8982, 0.104], ["Br", "18h", 0.1052, 0.8948, 0.6591]], "relaxed_in": "r²SCAN+rVV10", "before_relaxation": {"source": "a calculated one, made by putting other elements into a structure from the Materials Project or the Crystallography Open Database and relaxing it with the learned potential PET-OMat", "space_group": "R-3m", "cell": {"a": 11.308, "c": 15.818}, "sites": [["Rh", "3a", 0, 0, 0], ["S", "6c", 0, 0, 0.2831], ["Br", "18h", 0.1016, 0.8984, 0.0946], ["Br", "18h", 0.1062, 0.8938, 0.6559]]}}, "values": {"formation_energy_eV_per_atom": -0.113, "energy_above_hull_meV_per_atom": 67, "cohesive_energy_eV_per_atom": 2.1, "band_gap_eV": 0.0, "states_at_fermi_level_per_eV_per_atom": 0.58, "unenhanced_sommerfeld_coefficient_mJ_per_K2_per_mol_of_atoms": 1.36, "density_g_per_cm3": 3.62, "volume_Å3_per_atom": 34.46, "magnetic_order": "none", "dimensions_of_bonding": 2, "is_polar": false, "nearest_neighbours_Å": {"S–Br": 2.26, "Rh–Br": 2.47}, "neighbours": {"Rh": "6 Br at 2.47 Å [RhBr₆ octahedron]", "S": "3 Br at 2.26 Å", "Br1": "1 Rh at 2.47 Å and 1 Br at 2.81 Å (Rh–Br–Br 114°)", "Br2": "1 S at 2.26 Å and 1 Br at 2.81 Å (S–Br–Br 176°)"}, "lowest_mixture_of_other_formulas": [{"formula": "SBr4", "space_group": "Ama2", "share_of_atoms": 0.667, "formation_energy_eV_per_atom": -0.045, "structure_is_by_analogy": true}, {"formula": "RhBr3", "space_group": "C2/m", "share_of_atoms": 0.267, "formation_energy_eV_per_atom": -0.563, "structure_is_from": "the Materials Project"}, {"formula": "Br2", "share_of_atoms": 0.067}], "energy_above_that_mixture_meV_per_atom": 67}, "notes_on_the_results": {"notes": ["DFT reaches this structure both by itself and after a learned potential has taken the relaxation's first steps. Its relaxation looked for no distortion of lower symmetry, except any that an order of spins or orbitals brings. A separate calculation of its harmonic phonons, in the same method, gave an imaginary mode. That may mean that the crystal would distort at 0 K, but in a metal or a magnet it can also be only an error of that calculation. These values are for the structure as given.", "The strongest bonds, judged by their lengths, form layers, and the shortest contact between those is S–Br at 3.11 Å.", "No lower state came from starting with parallel or opposed spins. The first, coarse run had moments, which died in the relaxation.", "Its Fermi level lies about 0.3 eV below a gap of about 1.5 eV, with 1 hole between them for every 15 atoms.", "In our runs, under 1% of the halogen-rich crystals that began from a measured structure were metals without moments. So the real crystal may distort, split its valences or take moments, and have a gap, though HSE06 seldom opened one in such a metal's own structure."]}, "run_times": {"relaxation_and_ground_state": ["r²SCAN+rVV10 single point, 4 runs (15 atoms): from 13 s (50 k-points, light settings) to 20 s (3×3×3 k-mesh, spin-polarised) on 4 vCPUs (Intel Xeon), summing to 67 s.", "r²SCAN+rVV10 single point, 5 runs (spin-polarised, light settings): from 4 s (15 atoms, 50 k-points) to 19 s (30 atoms, 32 k-points) on 16 vCPUs, summing to 56 s.", "r²SCAN+rVV10 relaxation, 8 runs (15 atoms): from 8 s (32 k-points, 4 steps) to 46 s (80 k-points, spin-polarised, 11 steps) on 16 vCPUs, summing to 2.5 min.", "r²SCAN+rVV10 single point with band energies (15 atoms, 108 k-points, bands at 69 k-points): 32 s on 16 vCPUs (AMD EPYC).", "Together these used 68 vCPU-minutes."]}}